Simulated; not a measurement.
{"formula": "CsNa2NpI8", "space_group": "P2/m", "property": "magnetic ground state among collinear orders", "method": {"name": "r²SCAN+U (U = 1 eV on Np)", "program": "dft", "known_error": "Our tests don't give its error for the magnetic order of a compound of Np or Pu, and it can choose the wrong order, or give one to a crystal that really has none."}, "notes": ["The moments are spins alone, and a site's is that within a sphere whose radius is about 0.4 of its atom's shortest bond.", "A label such as I1 counts that element's sites, in the structure's order.", "The moments on neptunium are the spins alone, without the orbital moment, which opposes the spin and is usually as large or larger. The real moments on neptunium, and their order, may be quite different, or they may vanish."], "caution": "Some of these results are doubtful; see the notes after them.", "structure": {"cell": {"a": 6.781, "b": 10.75, "c": 7.692, "beta": 91.57}, "sites": [["Cs", "1a", 0, 0, 0], ["Na", "2l", 0.5, 0.2709, 0.5], ["Np", "1b", 0, 0.5, 0], ["I", "2m", 0.2495, 0, 0.4869], ["I", "2n", 0.2486, 0.5, 0.3308], ["I", "4o", 0.2472, 0.2993, 0.8457]], "relaxed_in": "r²SCAN+U (U = 1 eV on Np)", "starting_structure": "a calculated one from the Alexandria database"}, "values": {"magnetic_order": "antiferromagnetic", "kind_of_order_is_decided_in_this_method": true, "net_moment_μB_per_formula_unit": 0.0, "site_moments_μB": {"Np": [3.18, -3.18], "I1": [0.05, -0.05], "I2": [0.04, -0.04], "I3": [0.04, -0.04]}, "list_of_orders": [{"order": "the ground state's order (spins opposed in all of the Np–Np pairs at 6.77 Å, none at 7.69 Å and none at 10.75 Å)", "energy_meV_per_magnetic_atom": -4.2}, {"order": "spins opposed in all of the Np–Np pairs at 6.77 Å, none at 7.69 Å and all at 10.75 Å", "energy_meV_per_magnetic_atom": -1.2}, {"order": "spins opposed in all of the Np–Np pairs at 6.77 Å, all at 7.69 Å and all at 10.75 Å", "energy_meV_per_magnetic_atom": -1.1}, {"order": "spins opposed in all of the Np–Np pairs at 6.77 Å, all at 7.69 Å and none at 10.75 Å", "energy_meV_per_magnetic_atom": -1.1}, {"order": "parallel spins", "energy_meV_per_magnetic_atom": 0}]}, "ground_state": {"method": "r²SCAN+U", "program": "dft", "energy_above_hull_meV_per_atom": 84}, "notes_on_the_results": {"notes": ["By their coarse meshes of k-points, the list's energies can be several meV off.", "Spins are opposed in all of the Np–Np pairs at 6.78 Å and in none at 7.69 Å. The spins form alternating (100) layers, 6.8 Å apart. With its spins parallel, the net moment is 3.00 μB per formula unit, which counts the spin outside the spheres too.", "This is the lowest state found from eight collinear starts. The list's distances and energies, per Np, are from rougher runs with fewer k-points, on the structure relaxed from parallel spins. With the two compared states relaxed and with the full k-points, this state lies 2.4 meV per Np below parallel spins. The list leaves out further states, from 0.0 up.", "The electrons with a U may settle in several states, and this is the lowest that a search found in this cell.", "Its bands and formation energy have no values with spin–orbit coupling, since the further runs for that didn't find the crystal's gap again, even without the coupling.", "The sizes of their spin moments in μB with the coupling, and in brackets without it, are: Np 3.02 (3.18), I 0.03 to 0.18 (0.04 to 0.19)."]}}